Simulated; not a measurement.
{"formula": "BaSrMg2In2", "space_group": "P-3m1", "property": "plasma frequency and Fermi velocity", "method": {"name": "r²SCAN", "program": "The DFT code and BoltzTraP2 26.3.1", "known_error": "In our tests on 28 metals, its plasma frequencies missed the measured ones by 13% in the median and were mostly too high, most of all in the magnets Fe and FeSn, at 1.7 and 2.6 times the measured."}, "notes": ["BoltzTraP2 interpolated the bands from 147 irreducible k-points. The sums over the Fermi surface are at 300 K, without spin–orbit coupling. The plasma frequency is Drude's, unscreened. All electrons are taken to have one mean free path λ, which isn't calculated. Correlations that make electrons heavier are left out."], "structure": {"cell": {"a": 5.208, "c": 8.417}, "sites": [["Ba", "1a", 0, 0, 0], ["Sr", "1b", 0, 0, 0.5], ["Mg", "2d", "1/3", "2/3", 0.3015], ["In", "2d", "1/3", "2/3", 0.7126]], "relaxed_in": "r²SCAN", "starting_structure": "a calculated one from the Alexandria database"}, "values": {"plasma_frequency_eV": 2.85, "rms_fermi_velocity_1e5_m_per_s": 4.81, "resistivity_times_mean_free_path_1e-16_ohm_m2": 30.9, "lowest_plasma_frequency_eV": 2.6, "highest_plasma_frequency_eV": 2.97, "resistivity_times_mean_free_path_along_best_axis_1e-16_ohm_m2": 29.5, "resistivity_times_mean_free_path_along_worst_axis_1e-16_ohm_m2": 33.9}, "ground_state": {"method": "r²SCAN", "program": "dft", "energy_above_hull_meV_per_atom": 35, "magnetic_order": "none"}, "notes_on_the_results": {"notes": ["The plasma frequency is 2.97 eV in the ab plane and 2.60 along c, with a root mean square of 2.85. On their own k-mesh, these sums have 0.44 states per eV and atom at the Fermi level.", "The resistivity times λ is 29.5 × 10⁻¹⁶ Ω m² in the ab plane and 33.9 along c, with a harmonic mean of 30.9."]}, "run_times": {"this_property": ["r²SCAN single point with band energies, 2 runs (6 atoms, 288 k-points): 16 s (bands at 54 k-points) and 21 s (bands at 147 k-points) on 4 vCPUs (AMD EPYC).", "r²SCAN single point with band energies (6 atoms, 288 k-points, bands at 320 k-points): 11 s on 16 vCPUs (AMD EPYC).", "BoltzTraP2, band interpolation and Boltzmann transport, 2 runs (6 atoms): 4 s (5 bands, 54 irreducible k-points) and 5 s (6 bands, 147 irreducible k-points) on 4 vCPUs (AMD EPYC).", "Together these used 6.0 vCPU-minutes."]}}